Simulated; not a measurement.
{"material": "HfSi on InGaAs₂(001)", "family": "semiconductors under one contact", "design": {"semiconductor": "InGaAs2", "face": "(001)", "contact": "HfSi"}, "name": "HfSi on InGaAs₂(001)", "semiconductor": "InGaAs2", "semiconductor_face": "(001)", "contact": "HfSi", "contact_structure": "FeB type", "contact_space_group": "Pnma", "spin": "none, so any magnetic order is left out", "terminating_element": null, "segregated_element": null, "method": "Periodic cells of alternating semiconductor and contact, each with two interfaces and its own orientation of the contact, which takes the strain. The learned potential PET-MAD chose each cell's endings and arrangement. Our DFT code then relaxed all but the semiconductor's middle in r²SCAN (PAW, 480 eV). A barrier joins r²SCAN's Fermi level to the bulk's HSE06 band edges through the electrostatic potential in that middle, with spin–orbit coupling in the valence edge. It and the interface energy are means of the cell's two interfaces. The interface energy is against the bulk semiconductor and the strained contact, whose strain energy is the learned potential's, at the chemical potentials given, which are in the middle of any range that is left free, and against the pure element for any added atoms. That with no reservoir has each cell at the potentials that favour it least, of those that the two crystals allow with the difference between the two mixed elements held as given. A relaxation has settled once its forces are under 0.12 eV/Å and the next step promises under 0.03 eV, or once they are under 0.35 eV/Å and two steps have gained under 0.03 eV.", "check_against_measurements": {"summary": "The calculated electron barriers were compared with 84 published values, for cleanly laid metals and a few silicides on 16 semiconductors, and their difference between two semiconductors under one contact was 0.42 eV off (root mean square), or 0.38 eV without two partly finished cases. Diamond, SiC, GaN and ZnO were then set aside, as their barriers had been 0.6 to 1.2 eV off in separate checks of changing the contact, and on the other eleven it was 0.30 eV off, against 0.58 eV for predicting none, with barriers that were 0.16 eV too low on average, and nearly 0.4 eV on ZnS, ZnTe and CdTe. The difference between two contacts on one III–V crystal was worse than predicting none, and so was that between two nitrides or other such compounds on Si or Ge. On Ge, counting a later comparison, six of the seven contacts that were calculated under 0.35 eV measure 0.49 to 0.60. The ordered alloys, InAs, GaSb, AlSb, AlP, BP, BAs, BeTe, CdSe, the polar faces of CdS, compound contacts on any of these but Si and Ge, hole barriers, interface energies and the effect of changing the face are unchecked.", "properties": {"electron barrier": {"bar": "missed, with an error in a change of 0.42 eV, against a bar of 0.40 and 1.50 for predicting no change, once two partly finished cases are counted", "least_change_taken_as_resolved": "0.45 eV"}}, "failed": {"a barrier's change between two contacts on one III–V crystal": "an error in a change of 0.22 eV, against a bar of 0.40 and 0.17 for predicting no change", "a barrier's change between two nitrides or other such compounds on Si or Ge": "an error in a change of 0.36 eV, against a bar of 0.40 and 0.26 for predicting no change"}}, "notes": ["arsenic's chemical potential is against its layers as r²SCAN relaxed them, which lie much further apart than in grey arsenic", "every interface is clean and at 0 K; the search lets the outer 3 to 4 Å of each crystal mix, which for a reactive metal can take up most or all of the contact, as that may be only 11 Å thick", "the search is short and can miss the lowest arrangement, and the barriers have no image lowering or band bending", "the k-mesh is shifted to leave out the zone's centre, so states at a band's very edge aren't sampled; a negative barrier means that the Fermi level lies in the band, and its size is rough", "VASP supplied the band edges' small steps from the k-mesh to the true extrema, and the spin–orbit shift", "the two mixed elements' chemical potentials differ as the energies of formation of InAs and GaAs do, or as nearly as the contact allows", "InGaAs₂ is an ordered crystal, which stands for the alloy with equal parts"], "caution": "Some of these results are doubtful; see the notes after them.", "electron_barrier_eV": -0.06, "hole_barrier_eV": 0.58, "hse06_band_gap_eV": 0.52, "interface_energy_J_per_m2": 0.66, "interface_energy_with_no_reservoir_J_per_m2": 1.64, "values_are": "means over the cells", "cells_without_a_result": 0, "barrier_standard_error_eV": 0.1, "barrier_standard_error_is": "from the 0.14 eV by which such a contact's cells usually scatter", "chemical_potentials_against_the_elements_eV": {"In": -0.36, "Ga": -0.49, "As": -0.36, "Hf": -0.86, "Si": -0.86}, "cells": [{"contact_face": "(100)", "contact_strains_percent": [6.6, -1.5], "area_angstrom2": 103.5, "formula": "As56Ga24Hf51In24Si40", "electron_barrier_eV": -0.01, "hole_barrier_eV": 0.52, "interface_energy_J_per_m2": 0.67, "rough_electron_barriers_at_the_semiconductors_upper_and_lower_faces_from_the_field_in_its_middle_eV": [-0.18, 0.17], "k_mesh": [4, 2, 1], "largest_force_eV_per_angstrom": 0.102, "relaxation_settled": true, "thickest_mixed_layer_angstrom": 1.6, "contact_atoms": 91, "contact_atoms_over_3.6_angstrom_from_the_semiconductors": 64, "structure_from_the_learned_potential": {"lattice_angstrom": [[4.154, 8.308, 0.0], [-8.308, 8.308, 0.0], [-1.151, 6.795, 41.344]], "species": ["Si", "Si", "Si", "Si", "Si", "Si", "Si", "Si", "Si", "Si", "Hf", "Hf", "Hf", "Hf", "Hf", "Hf", "Hf", "Hf", "Hf", "Hf", "As", "As", "As", "As", "As", "As", "As", "In", "In", "In", "In", "In", "In", "As", "As", "As", "As", "As", "As", "Ga", "Ga", "Ga", "Ga", "Ga", "Ga", "As", "As", "As", "As", "As", "As", "In", "In", "In", "In", "In", "In", "As", "As", "As", "As", "As", "As", "Ga", "Ga", "Ga", "Ga", "Ga", "Ga", "As", "As", "As", "As", "As", "As", "In", "In", "In", "In", "In", "In", "As", "As", "As", "As", "As", "As", "Ga", "Ga", "Ga", "Ga", "Ga", "Ga", "As", "As", "As", "As", "As", "As", "In", "In", "In", "In", "In", "In", "As", "As", "As", "As", "As", "As", "Ga", "Ga", "Ga", "Hf", "Ga", "Ga", "As", "As", "Ga", "As", "As", "As", "As", "As", "Hf", "Hf", "Hf", "Hf", "Hf", "Hf", "Hf", "Hf", "Hf", "Hf", "Si", "Si", "Si", "Si", "Si", "Si", "Si", "Si", "Si", "Si", "Hf", "Hf", "Hf", "Hf", "Hf", "Hf", "Hf", "Hf", "Hf", "Hf", "Si", "Si", "Si", "Si", "Si", "Si", "Si", "Si", "Si", "Si", "Hf", "Hf", "Hf", "Hf", "Hf", "Hf", "Hf", "Hf", "Hf", "Hf", "Si", "Si", "Si", "Si", "Si", "Si", "Si", "Si", "Si", "Si", "Hf", "Hf", "Hf", "Hf", "Hf", "Hf", "Hf", "Hf", "Hf", "Hf"], "cartesian_positions_angstrom": [[-1.196, 13.695, -15.832], [-2.011, 7.054, -15.765], [-4.537, 12.008, -15.762], [1.299, 8.733, -15.74], [0.477, 2.057, -15.726], [-4.324, 7.527, -15.162], [-3.536, 14.161, -15.168], [1.45, 4.232, -15.121], [-1.859, 2.576, -15.117], [-1.034, 9.197, -15.074], [-2.183, 11.593, -14.419], [-3.086, 4.96, -14.377], [3.619, 8.218, -14.342], [0.272, 6.657, -14.312], [-5.52, 9.881, -14.285], [-5.966, 6.575, -13.315], [-5.169, 13.277, -13.226], [0.665, 10.073, -13.212], [-0.173, 3.384, -13.174], [-2.725, 8.31, -13.144], [-1.456, 5.797, -12.482], [-3.786, 10.985, -12.459], [-0.593, 12.46, -12.443], [1.868, 7.655, -12.377], [-7.338, 9.14, -12.395], [-4.99, 8.313, -11.555], [1.558, 4.066, -11.318], [-1.866, 2.193, -10.649], [-1.986, 9.886, -10.459], [-2.172, 14.278, -10.454], [-2.19, 6.833, -10.177], [1.981, 6.318, -10.052], [-6.098, 10.324, -9.862], [0.134, 10.407, -8.879], [-4.128, 14.538, -8.648], [-4.276, 6.217, -8.712], [-0.093, 2.006, -8.636], [-3.891, 10.359, -8.562], [-0.135, 6.342, -8.584], [0.025, 12.43, -7.39], [-4.16, 8.269, -7.261], [-4.108, 12.459, -7.25], [-0.029, -0.019, -7.236], [-0.048, 4.144, -7.298], [0.012, 8.434, -7.306], [-2.019, 12.466, -5.933], [-6.24, 8.311, -5.913], [2.071, 4.149, -5.952], [2.052, 8.307, -5.905], [-2.107, 4.147, -5.937], [-2.065, 8.313, -5.918], [-2.077, 10.385, -4.323], [-2.077, 14.54, -4.323], [-6.231, 10.385, -4.323], [2.077, 6.231, -4.323], [2.077, 10.385, -4.323], [-2.077, 6.231, -4.323], [0.0, 10.385, -2.726], [-4.154, 6.231, -2.726], [-4.154, 10.385, -2.726], [-4.154, 14.54, -2.726], [0.0, 2.077, -2.726], [0.0, 6.231, -2.726], [0.0, 12.462, -1.363], [-4.154, 8.308, -1.363], [-4.154, 12.462, -1.363], [0.0, 0.0, -1.363], [0.0, 4.154, -1.363], [0.0, 8.308, -1.363], [-2.077, 12.462, 0.0], [-6.231, 8.308, 0.0], [2.077, 4.154, 0.0], [2.077, 8.308, 0.0], [-2.077, 4.154, 0.0], [-2.077, 8.308, 0.0], [-2.077, 10.385, 1.597], [-2.077, 14.54, 1.597], [-6.231, 10.385, 1.597], [2.077, 6.231, 1.597], [2.077, 10.385, 1.597], [-2.077, 6.231, 1.597], [0.0, 10.385, 3.195], [-4.154, 6.231, 3.195], [-4.154, 10.385, 3.195], [-4.154, 14.54, 3.195], [0.0, 2.077, 3.195], [0.0, 6.231, 3.195], [0.0, 12.462, 4.557], [-4.154, 8.308, 4.557], [-4.154, 12.462, 4.557], [0.0, 0.0, 4.557], [0.0, 4.154, 4.557], [0.0, 8.308, 4.557], [-2.058, 12.495, 5.988], [-6.24, 8.267, 5.929], [2.069, 4.19, 5.935], [2.077, 8.326, 5.875], [-2.087, 4.201, 5.943], [-2.064, 8.273, 5.937], [2.04, 10.392, 7.442], [-6.116, 10.377, 7.45], [2.12, 6.308, 7.489], [-2.187, 10.357, 7.506], [-2.039, 6.242, 7.606], [-6.233, 6.267, 7.645], [-0.026, 1.966, 9.082], [0.102, 6.332, 9.153], [-4.187, 10.048, 9.155], [-4.218, 14.64, 9.212], [-4.101, 6.069, 9.247], [0.05, 9.98, 9.206], [-4.264, 12.298, 9.965], [0.305, 4.163, 10.175], [-0.286, 12.143, 10.265], [-1.91, 2.09, 10.96], [0.115, 7.978, 11.059], [3.811, 7.984, 11.185], [-2.368, 12.627, 11.426], [-6.143, 11.567, 11.565], [-3.949, 7.058, 11.526], [-0.834, 4.374, 12.393], [-6.322, 7.721, 12.461], [-2.971, 9.287, 12.487], [2.834, 6.064, 12.589], [0.307, 11.009, 12.654], [-4.131, 11.801, 13.294], [0.729, 1.834, 13.32], [-1.778, 6.877, 13.33], [1.621, 8.483, 13.34], [-5.129, 5.196, 13.418], [1.156, 5.022, 14.328], [-4.633, 8.447, 14.47], [-1.317, 10.043, 14.495], [-3.769, 15.078, 14.499], [-2.116, 3.406, 14.497], [-5.903, 11.005, 15.224], [-0.105, 7.688, 15.227], [-3.416, 6.045, 15.274], [-0.928, 1.022, 15.285], [-2.607, 12.685, 15.307], [-1.089, 5.538, 15.849], [2.203, 7.156, 15.854], [-3.59, 10.512, 15.892], [-6.918, 8.875, 15.891], [-0.274, 12.175, 15.904], [-4.891, 13.056, 16.762], [0.944, 9.72, 16.773], [-5.689, 6.43, 16.78], [0.128, 3.101, 16.75], [-2.363, 8.069, 16.783], [-5.287, 9.756, 17.847], [0.521, 6.423, 17.838], [-1.967, 11.41, 17.856], [3.843, 8.076, 17.837], [-2.782, 4.768, 17.841], [1.809, 3.853, 18.727], [-0.678, 8.839, 18.738], [-3.177, 13.827, 18.724], [-1.506, 2.194, 18.72], [-4.0, 7.182, 18.738], [-3.013, 9.354, 19.307], [2.797, 6.028, 19.298], [0.315, 11.017, 19.298], [-6.338, 7.696, 19.3], [-0.519, 4.366, 19.3], [-4.223, 11.78, 20.198], [1.592, 8.451, 20.193], [-5.052, 5.134, 20.197], [0.759, 1.805, 20.195], [-1.729, 6.79, 20.2], [-4.639, 8.455, 21.265], [1.174, 5.13, 21.259], [-1.312, 10.117, 21.263], [-3.81, 15.099, 21.257], [-2.15, 3.469, 21.259], [-5.921, 11.016, 22.159], [-0.107, 7.694, 22.162], [-2.588, 12.685, 22.158], [-0.945, 1.042, 22.154], [-3.428, 6.04, 22.166], [-3.581, 10.509, 22.728], [2.227, 7.181, 22.728], [-0.263, 12.169, 22.733], [-6.915, 8.841, 22.724], [-1.097, 5.521, 22.733], [-4.855, 13.085, 23.598], [0.932, 9.75, 23.623], [-5.698, 6.44, 23.625], [0.092, 3.094, 23.594], [-2.372, 8.097, 23.631], [-5.273, 9.721, 24.671], [0.541, 6.415, 24.693], [-1.956, 11.407, 24.696], [3.86, 8.071, 24.684], [-2.798, 4.763, 24.695]]}, "structure_relaxed_in_r2scan": {"lattice_angstrom": [[4.154, 8.308, 0.0], [-8.308, 8.308, 0.0], [-1.169, 6.832, 41.304]], "species": ["Si", "Si", "Si", "Si", "Si", "Si", "Si", "Si", "Si", "Si", "Hf", "Hf", "Hf", "Hf", "Hf", "Hf", "Hf", "Hf", "Hf", "Hf", "As", "As", "As", "As", "As", "As", "As", "In", "In", "In", "In", "In", "In", "As", "As", "As", "As", "As", "As", "Ga", "Ga", "Ga", "Ga", "Ga", "Ga", "As", "As", "As", "As", "As", "As", "In", "In", "In", "In", "In", "In", "As", "As", "As", "As", "As", "As", "Ga", "Ga", "Ga", "Ga", "Ga", "Ga", "As", "As", "As", "As", "As", "As", "In", "In", "In", "In", "In", "In", "As", "As", "As", "As", "As", "As", "Ga", "Ga", "Ga", "Ga", "Ga", "Ga", "As", "As", "As", "As", "As", "As", "In", "In", "In", "In", "In", "In", "As", "As", "As", "As", "As", "As", "Ga", "Ga", "Ga", "Hf", "Ga", "Ga", "As", "As", "Ga", "As", "As", "As", "As", "As", "Hf", "Hf", "Hf", "Hf", "Hf", "Hf", "Hf", "Hf", "Hf", "Hf", "Si", "Si", "Si", "Si", "Si", "Si", "Si", "Si", "Si", "Si", "Hf", "Hf", "Hf", "Hf", "Hf", "Hf", "Hf", "Hf", "Hf", "Hf", "Si", "Si", "Si", "Si", "Si", "Si", "Si", "Si", "Si", "Si", "Hf", "Hf", "Hf", "Hf", "Hf", "Hf", "Hf", "Hf", "Hf", "Hf", "Si", "Si", "Si", "Si", "Si", "Si", "Si", "Si", "Si", "Si", "Hf", "Hf", "Hf", "Hf", "Hf", "Hf", "Hf", "Hf", "Hf", "Hf"], "cartesian_positions_angstrom": [[-1.179, 13.66, -15.85], [-1.999, 7.02, -15.799], [-4.512, 11.975, -15.787], [1.32, 8.698, -15.774], [0.499, 2.025, -15.765], [-4.324, 7.489, -15.185], [-3.521, 14.124, -15.156], [1.457, 4.222, -15.131], [-1.83, 2.564, -15.145], [-1.014, 9.174, -15.1], [-2.176, 11.554, -14.446], [-3.082, 4.928, -14.406], [3.624, 8.199, -14.355], [0.281, 6.621, -14.348], [-5.519, 9.864, -14.314], [-5.916, 6.502, -13.294], [-5.156, 13.182, -13.212], [0.709, 10.065, -13.244], [-0.145, 3.374, -13.188], [-2.702, 8.245, -13.204], [-1.442, 5.775, -12.495], [-3.782, 10.958, -12.438], [-0.575, 12.365, -12.436], [1.85, 7.659, -12.385], [-7.366, 9.156, -12.41], [-4.972, 8.371, -11.63], [1.534, 4.062, -11.256], [-1.85, 2.209, -10.635], [-1.986, 9.905, -10.469], [-2.276, 14.344, -10.452], [-2.158, 6.828, -10.196], [1.964, 6.334, -10.07], [-6.083, 10.331, -9.85], [0.135, 10.4, -8.858], [-4.174, 14.553, -8.608], [-4.292, 6.252, -8.743], [-0.078, 1.999, -8.611], [-3.883, 10.356, -8.531], [-0.138, 6.346, -8.557], [0.035, 12.452, -7.416], [-4.167, 8.269, -7.252], [-4.108, 12.46, -7.24], [-0.044, -0.013, -7.212], [-0.045, 4.142, -7.295], [-0.008, 8.439, -7.285], [-2.009, 12.473, -5.934], [-6.248, 8.31, -5.904], [2.069, 4.151, -5.945], [2.037, 8.31, -5.888], [-2.107, 4.153, -5.935], [-2.079, 8.312, -5.902], [-2.077, 10.385, -4.323], [-2.077, 14.54, -4.323], [-6.231, 10.385, -4.323], [2.077, 6.231, -4.323], [2.077, 10.385, -4.323], [-2.077, 6.231, -4.323], [0.0, 10.385, -2.726], [-4.154, 6.231, -2.726], [-4.154, 10.385, -2.726], [-4.154, 14.54, -2.726], [0.0, 2.077, -2.726], [0.0, 6.231, -2.726], [0.0, 12.462, -1.363], [-4.154, 8.308, -1.363], [-4.154, 12.462, -1.363], [0.0, 0.0, -1.363], [0.0, 4.154, -1.363], [0.0, 8.308, -1.363], [-2.077, 12.462, 0.0], [-6.231, 8.308, 0.0], [2.077, 4.154, 0.0], [2.077, 8.308, 0.0], [-2.077, 4.154, 0.0], [-2.077, 8.308, 0.0], [-2.077, 10.385, 1.597], [-2.077, 14.54, 1.597], [-6.231, 10.385, 1.597], [2.077, 6.231, 1.597], [2.077, 10.385, 1.597], [-2.077, 6.231, 1.597], [0.0, 10.385, 3.195], [-4.154, 6.231, 3.195], [-4.154, 10.385, 3.195], [-4.154, 14.54, 3.195], [0.0, 2.077, 3.195], [0.0, 6.231, 3.195], [0.0, 12.462, 4.557], [-4.154, 8.308, 4.557], [-4.154, 12.462, 4.557], [0.0, 0.0, 4.557], [0.0, 4.154, 4.557], [0.0, 8.308, 4.557], [-2.067, 12.5, 5.982], [-6.244, 8.271, 5.926], [2.07, 4.18, 5.921], [2.081, 8.335, 5.861], [-2.086, 4.208, 5.925], [-2.07, 8.275, 5.933], [2.018, 10.403, 7.436], [-6.145, 10.376, 7.466], [2.131, 6.305, 7.466], [-2.216, 10.362, 7.509], [-2.068, 6.235, 7.604], [-6.22, 6.27, 7.658], [-0.063, 1.976, 9.082], [0.104, 6.321, 9.108], [-4.212, 10.087, 9.168], [-4.234, 14.684, 9.219], [-4.102, 6.069, 9.266], [0.03, 9.973, 9.149], [-4.273, 12.348, 10.005], [0.312, 4.18, 10.182], [-0.333, 12.104, 10.254], [-1.861, 2.174, 11.046], [0.174, 8.001, 10.99], [3.75, 8.013, 11.233], [-2.348, 12.674, 11.416], [-6.184, 11.601, 11.616], [-3.945, 7.05, 11.586], [-0.836, 4.454, 12.39], [-6.347, 7.732, 12.474], [-2.936, 9.302, 12.515], [2.854, 6.039, 12.564], [0.293, 10.962, 12.653], [-4.108, 11.775, 13.302], [0.741, 1.788, 13.351], [-1.756, 6.903, 13.339], [1.648, 8.43, 13.305], [-5.137, 5.224, 13.435], [1.173, 5.047, 14.369], [-4.643, 8.482, 14.496], [-1.304, 10.058, 14.542], [-3.769, 15.072, 14.517], [-2.117, 3.415, 14.492], [-5.889, 10.997, 15.241], [-0.096, 7.699, 15.236], [-3.412, 6.076, 15.275], [-0.943, 1.013, 15.281], [-2.599, 12.692, 15.309], [-1.085, 5.536, 15.866], [2.219, 7.148, 15.895], [-3.577, 10.515, 15.927], [-6.922, 8.869, 15.924], [-0.259, 12.198, 15.924], [-4.871, 13.052, 16.755], [0.955, 9.735, 16.761], [-5.694, 6.434, 16.78], [0.126, 3.1, 16.736], [-2.354, 8.077, 16.785], [-5.284, 9.757, 17.851], [0.529, 6.417, 17.847], [-1.95, 11.413, 17.865], [3.849, 8.073, 17.86], [-2.777, 4.776, 17.854], [1.818, 3.837, 18.701], [-0.661, 8.829, 18.716], [-3.167, 13.816, 18.711], [-1.496, 2.185, 18.697], [-3.99, 7.174, 18.714], [-3.009, 9.361, 19.307], [2.798, 6.029, 19.304], [0.32, 11.028, 19.302], [-6.336, 7.702, 19.307], [-0.521, 4.374, 19.305], [-4.218, 11.773, 20.16], [1.597, 8.449, 20.162], [-5.047, 5.133, 20.163], [0.762, 1.799, 20.158], [-1.724, 6.787, 20.164], [-4.631, 8.45, 21.255], [1.177, 5.124, 21.252], [-1.305, 10.115, 21.254], [-3.807, 15.097, 21.249], [-2.142, 3.46, 21.254], [-5.919, 11.019, 22.105], [-0.105, 7.698, 22.109], [-2.59, 12.688, 22.106], [-0.941, 1.048, 22.108], [-3.427, 6.043, 22.116], [-3.568, 10.492, 22.704], [2.234, 7.166, 22.704], [-0.249, 12.157, 22.708], [-6.903, 8.827, 22.705], [-1.084, 5.505, 22.714], [-4.854, 13.074, 23.542], [0.943, 9.746, 23.56], [-5.697, 6.435, 23.564], [0.107, 3.094, 23.543], [-2.362, 8.09, 23.564], [-5.27, 9.728, 24.629], [0.539, 6.415, 24.655], [-1.952, 11.42, 24.647], [3.859, 8.071, 24.646], [-2.794, 4.768, 24.662]]}}, {"contact_face": "(011)", "contact_strains_percent": [1.9, -4.3], "area_angstrom2": 86.3, "formula": "As46Ga20Hf42In20Si32", "electron_barrier_eV": -0.12, "hole_barrier_eV": 0.64, "interface_energy_J_per_m2": 0.65, "rough_electron_barriers_at_the_semiconductors_upper_and_lower_faces_from_the_field_in_its_middle_eV": [-0.03, -0.21], "k_mesh": [4, 4, 1], "largest_force_eV_per_angstrom": 0.116, "relaxation_settled": true, "thickest_mixed_layer_angstrom": 0.9, "contact_atoms": 74, "contact_atoms_over_3.6_angstrom_from_the_semiconductors": 53, "structure_from_the_learned_potential": {"lattice_angstrom": [[4.154, 8.308, 0.0], [-8.308, 4.154, 0.0], [1.824, -3.908, 39.731]], "species": ["Hf", "Hf", "Hf", "Hf", "Si", "Si", "Si", "Si", "Si", "Si", "Si", "Si", "Hf", "Hf", "Hf", "Hf", "Hf", "Hf", "Hf", "Hf", "As", "As", "As", "As", "As", "Hf", "Hf", "In", "In", "In", "In", "As", "As", "As", "As", "As", "In", "Ga", "Ga", "Ga", "Ga", "Ga", "As", "As", "As", "As", "As", "In", "In", "In", "In", "In", "As", "As", "As", "As", "As", "Ga", "Ga", "Ga", "Ga", "Ga", "As", "As", "As", "As", "As", "In", "In", "In", "In", "In", "As", "As", "As", "As", "As", "Ga", "Ga", "Ga", "Ga", "Ga", "As", "As", "As", "As", "As", "In", "In", "In", "In", "In", "As", "As", "As", "As", "As", "Ga", "Ga", "Ga", "Ga", "Ga", "As", "As", "As", "As", "As", "As", "Hf", "Hf", "Hf", "Hf", "Hf", "Hf", "Hf", "Hf", "Si", "Si", "Si", "Si", "Si", "Si", "Si", "Si", "Hf", "Hf", "Hf", "Hf", "Hf", "Hf", "Hf", "Hf", "Si", "Si", "Si", "Si", "Si", "Si", "Si", "Si", "Hf", "Hf", "Hf", "Hf", "Hf", "Hf", "Hf", "Hf", "Si", "Si", "Si", "Si", "Si", "Si", "Si", "Si", "Hf", "Hf", "Hf", "Hf"], "cartesian_positions_angstrom": [[-3.309, 2.037, -16.377], [-1.95, 8.338, -16.343], [-5.401, 8.252, -16.348], [0.166, 2.119, -16.355], [-5.651, 5.548, -15.589], [0.569, 7.678, -15.609], [-1.704, 4.043, -15.565], [-3.763, 10.31, -15.575], [2.581, 8.901, -14.971], [-1.401, 10.539, -14.788], [-3.743, 6.835, -14.702], [0.555, 4.342, -14.777], [-1.248, 6.256, -14.108], [2.278, 6.266, -14.117], [-3.936, 4.206, -13.986], [-7.408, 4.112, -13.995], [-6.175, 6.99, -13.445], [0.309, 9.055, -13.402], [-1.13, 2.658, -13.316], [-3.102, 9.02, -13.346], [2.78, 8.334, -12.375], [-5.683, 4.719, -11.91], [-2.125, 4.577, -11.847], [-5.273, 8.968, -11.85], [-1.278, 7.753, -11.724], [0.371, 5.52, -11.649], [-3.756, 6.544, -11.525], [-2.196, 10.495, -10.85], [1.015, 2.493, -10.804], [-2.273, 2.068, -10.446], [2.592, 6.918, -10.055], [0.305, 6.03, -8.835], [-4.617, 6.336, -8.888], [-0.22, 10.361, -8.918], [-0.21, 1.971, -8.612], [-3.771, 10.442, -8.545], [-2.158, 6.255, -8.248], [-4.314, 4.086, -7.468], [-4.287, 8.362, -7.343], [0.065, -0.026, -7.192], [0.061, 4.033, -7.295], [0.1, 8.348, -7.442], [-6.192, 4.167, -5.888], [2.062, 4.148, -5.888], [2.084, 8.314, -5.947], [-2.142, 4.191, -6.051], [-2.057, 8.252, -6.045], [-2.077, 10.385, -4.323], [-6.231, 6.231, -4.323], [2.077, 6.231, -4.323], [-2.077, 2.077, -4.323], [-2.077, 6.231, -4.323], [-4.154, 2.077, -2.726], [-4.154, 6.231, -2.726], [-4.154, 10.385, -2.726], [0.0, 2.077, -2.726], [0.0, 6.231, -2.726], [-4.154, 4.154, -1.363], [-4.154, 8.308, -1.363], [0.0, 0.0, -1.363], [0.0, 4.154, -1.363], [0.0, 8.308, -1.363], [-6.231, 4.154, 0.0], [2.077, 4.154, 0.0], [2.077, 8.308, 0.0], [-2.077, 4.154, 0.0], [-2.077, 8.308, 0.0], [-2.077, 10.385, 1.597], [-6.231, 6.231, 1.597], [2.077, 6.231, 1.597], [-2.077, 2.077, 1.597], [-2.077, 6.231, 1.597], [-4.154, 2.077, 3.195], [-4.154, 6.231, 3.195], [-4.154, 10.385, 3.195], [0.0, 2.077, 3.195], [0.0, 6.231, 3.195], [-4.154, 4.154, 4.557], [-4.154, 8.308, 4.557], [0.0, 0.0, 4.557], [0.0, 4.154, 4.557], [0.0, 8.308, 4.557], [-6.229, 4.118, 5.93], [2.094, 4.182, 5.978], [2.088, 8.268, 5.906], [-2.081, 4.125, 5.911], [-2.1, 8.344, 5.937], [-2.129, 6.223, 7.441], [-1.991, 2.026, 7.474], [-6.156, 6.197, 7.491], [-2.232, 10.393, 7.601], [2.118, 6.278, 7.608], [0.021, 10.296, 8.982], [-0.097, 6.215, 9.068], [0.09, 2.009, 9.096], [-4.111, 6.243, 9.173], [-4.217, 10.658, 9.35], [-3.991, 4.017, 10.308], [0.142, 4.122, 10.313], [-0.168, 8.293, 10.378], [-4.298, 8.443, 10.407], [-0.009, 0.49, 11.081], [-1.906, 3.387, 11.644], [-2.235, 9.061, 11.798], [1.75, 7.72, 11.832], [-5.691, 3.956, 12.004], [1.945, 4.114, 12.109], [-2.052, 5.89, 12.539], [-3.956, 7.658, 13.38], [-1.665, 1.464, 13.388], [-0.416, 7.836, 13.414], [-6.749, 5.806, 13.437], [-3.806, 4.284, 13.989], [2.361, 6.267, 14.014], [-2.391, 10.561, 14.014], [-0.351, 4.337, 14.058], [0.086, 9.992, 14.799], [4.052, 8.252, 14.845], [-2.192, 6.29, 14.934], [-6.192, 7.876, 15.007], [-4.179, 9.12, 15.579], [0.173, 6.457, 15.605], [-2.107, 2.899, 15.602], [-6.09, 4.388, 15.615], [1.753, 8.517, 16.384], [-4.464, 6.416, 16.394], [-1.665, 8.456, 16.388], [0.375, 2.18, 16.409], [-1.63, 4.987, 17.198], [-3.719, 11.214, 17.198], [-4.434, 2.978, 17.166], [1.809, 5.077, 17.239], [-3.992, 8.542, 17.977], [-1.932, 2.32, 17.98], [-0.037, 7.034, 17.979], [-6.262, 4.942, 17.981], [0.068, 3.579, 18.704], [-2.014, 9.813, 18.695], [-3.91, 5.117, 18.698], [2.314, 7.234, 18.698], [0.482, 9.172, 19.495], [-5.734, 7.081, 19.508], [-2.299, 7.147, 19.507], [-0.219, 0.928, 19.51], [0.51, 5.721, 20.265], [-5.719, 3.628, 20.267], [-2.274, 3.69, 20.273], [-4.362, 9.939, 20.25], [-1.852, 9.286, 21.069], [0.227, 3.057, 21.078], [2.128, 7.76, 21.073], [-4.106, 5.636, 21.064], [-6.099, 8.474, 21.77], [-4.005, 2.225, 21.788], [-1.758, 5.824, 21.793], [-3.835, 12.071, 21.79], [-1.496, 1.592, 22.628], [-3.588, 7.791, 22.526], [-0.156, 7.856, 22.566], [-6.382, 5.794, 22.581]]}, "structure_relaxed_in_r2scan": {"lattice_angstrom": [[4.154, 8.308, 0.0], [-8.308, 4.154, 0.0], [1.867, -3.921, 39.783]], "species": ["Hf", "Hf", "Hf", "Hf", "Si", "Si", "Si", "Si", "Si", "Si", "Si", "Si", "Hf", "Hf", "Hf", "Hf", "Hf", "Hf", "Hf", "Hf", "As", "As", "As", "As", "As", "Hf", "Hf", "In", "In", "In", "In", "As", "As", "As", "As", "As", "In", "Ga", "Ga", "Ga", "Ga", "Ga", "As", "As", "As", "As", "As", "In", "In", "In", "In", "In", "As", "As", "As", "As", "As", "Ga", "Ga", "Ga", "Ga", "Ga", "As", "As", "As", "As", "As", "In", "In", "In", "In", "In", "As", "As", "As", "As", "As", "Ga", "Ga", "Ga", "Ga", "Ga", "As", "As", "As", "As", "As", "In", "In", "In", "In", "In", "As", "As", "As", "As", "As", "Ga", "Ga", "Ga", "Ga", "Ga", "As", "As", "As", "As", "As", "As", "Hf", "Hf", "Hf", "Hf", "Hf", "Hf", "Hf", "Hf", "Si", "Si", "Si", "Si", "Si", "Si", "Si", "Si", "Hf", "Hf", "Hf", "Hf", "Hf", "Hf", "Hf", "Hf", "Si", "Si", "Si", "Si", "Si", "Si", "Si", "Si", "Hf", "Hf", "Hf", "Hf", "Hf", "Hf", "Hf", "Hf", "Si", "Si", "Si", "Si", "Si", "Si", "Si", "Si", "Hf", "Hf", "Hf", "Hf"], "cartesian_positions_angstrom": [[-3.326, 2.067, -16.399], [-1.965, 8.364, -16.382], [-5.408, 8.295, -16.376], [0.149, 2.17, -16.387], [-5.689, 5.611, -15.611], [0.537, 7.695, -15.624], [-1.739, 4.077, -15.564], [-3.771, 10.321, -15.575], [2.579, 8.945, -14.999], [-1.419, 10.551, -14.825], [-3.761, 6.88, -14.726], [0.538, 4.403, -14.768], [-1.261, 6.293, -14.132], [2.281, 6.314, -14.15], [-4.01, 4.245, -14.009], [-7.432, 4.169, -14.064], [-6.188, 7.028, -13.462], [0.277, 9.062, -13.438], [-1.141, 2.693, -13.327], [-3.097, 9.051, -13.32], [2.77, 8.404, -12.505], [-5.805, 4.719, -11.928], [-2.268, 4.523, -11.899], [-5.27, 9.041, -11.874], [-1.291, 7.718, -11.759], [0.352, 5.283, -11.84], [-3.873, 6.588, -11.647], [-2.279, 10.513, -10.737], [1.032, 2.533, -10.78], [-2.223, 1.91, -10.306], [2.389, 7.006, -10.061], [0.327, 6.041, -8.566], [-4.48, 6.313, -8.801], [-0.231, 10.373, -8.839], [-0.119, 2.006, -8.546], [-3.94, 10.422, -8.554], [-1.986, 6.216, -9.491], [-4.193, 4.143, -7.435], [-4.145, 8.299, -7.309], [0.085, -0.051, -7.182], [0.009, 4.036, -7.155], [0.019, 8.346, -7.343], [-6.151, 4.166, -5.89], [2.121, 4.14, -5.885], [2.086, 8.317, -5.93], [-2.142, 4.154, -5.95], [-2.054, 8.29, -5.944], [-2.077, 10.385, -4.323], [-6.231, 6.231, -4.323], [2.077, 6.231, -4.323], [-2.077, 2.077, -4.323], [-2.077, 6.231, -4.323], [-4.154, 2.077, -2.726], [-4.154, 6.231, -2.726], [-4.154, 10.385, -2.726], [0.0, 2.077, -2.726], [0.0, 6.231, -2.726], [-4.154, 4.154, -1.363], [-4.154, 8.308, -1.363], [0.0, 0.0, -1.363], [0.0, 4.154, -1.363], [0.0, 8.308, -1.363], [-6.231, 4.154, 0.0], [2.077, 4.154, 0.0], [2.077, 8.308, 0.0], [-2.077, 4.154, 0.0], [-2.077, 8.308, 0.0], [-2.077, 10.385, 1.597], [-6.231, 6.231, 1.597], [2.077, 6.231, 1.597], [-2.077, 2.077, 1.597], [-2.077, 6.231, 1.597], [-4.154, 2.077, 3.195], [-4.154, 6.231, 3.195], [-4.154, 10.385, 3.195], [0.0, 2.077, 3.195], [0.0, 6.231, 3.195], [-4.154, 4.154, 4.557], [-4.154, 8.308, 4.557], [0.0, 0.0, 4.557], [0.0, 4.154, 4.557], [0.0, 8.308, 4.557], [-6.228, 4.099, 5.916], [2.09, 4.166, 5.954], [2.084, 8.259, 5.895], [-2.085, 4.124, 5.895], [-2.096, 8.34, 5.922], [-2.143, 6.22, 7.435], [-2.019, 2.026, 7.461], [-6.134, 6.181, 7.481], [-2.247, 10.379, 7.603], [2.127, 6.253, 7.595], [0.012, 10.296, 8.977], [-0.1, 6.233, 9.037], [0.086, 2.033, 9.037], [-4.109, 6.213, 9.179], [-4.23, 10.63, 9.339], [-3.964, 4.003, 10.35], [0.151, 4.14, 10.293], [-0.194, 8.298, 10.385], [-4.269, 8.412, 10.424], [-0.056, 0.646, 11.132], [-1.867, 3.357, 11.644], [-2.242, 9.103, 11.766], [1.73, 7.766, 11.832], [-5.696, 3.972, 11.997], [1.889, 4.114, 12.163], [-2.065, 5.917, 12.533], [-3.973, 7.666, 13.382], [-1.663, 1.46, 13.423], [-0.438, 7.868, 13.423], [-6.745, 5.811, 13.468], [-3.81, 4.317, 14.024], [2.382, 6.299, 14.009], [-2.377, 10.579, 14.01], [-0.392, 4.364, 14.059], [0.078, 9.999, 14.852], [4.053, 8.249, 14.866], [-2.216, 6.314, 14.96], [-6.194, 7.915, 14.992], [-4.154, 9.138, 15.579], [0.184, 6.48, 15.601], [-2.11, 2.914, 15.612], [-6.083, 4.412, 15.618], [1.755, 8.52, 16.397], [-4.482, 6.44, 16.411], [-1.663, 8.476, 16.413], [0.365, 2.198, 16.392], [-1.622, 5.011, 17.192], [-3.71, 11.22, 17.208], [-4.429, 3.002, 17.185], [1.817, 5.091, 17.232], [-3.997, 8.56, 17.997], [-1.944, 2.335, 18.003], [-0.039, 7.041, 17.996], [-6.278, 4.951, 18.004], [0.082, 3.593, 18.706], [-1.99, 9.834, 18.71], [-3.89, 5.145, 18.703], [2.329, 7.247, 18.71], [0.49, 9.184, 19.527], [-5.735, 7.095, 19.52], [-2.295, 7.165, 19.533], [-0.227, 0.939, 19.525], [0.538, 5.739, 20.279], [-5.7, 3.655, 20.29], [-2.253, 3.71, 20.29], [-4.328, 9.965, 20.274], [-1.844, 9.302, 21.103], [0.228, 3.068, 21.103], [2.13, 7.765, 21.112], [-4.096, 5.65, 21.094], [-6.058, 8.49, 21.792], [-3.976, 2.252, 21.805], [-1.726, 5.852, 21.806], [-3.816, 12.108, 21.814], [-1.497, 1.606, 22.658], [-3.564, 7.796, 22.575], [-0.141, 7.882, 22.616], [-6.37, 5.817, 22.616]]}}], "notes_on_the_results": {"notes": ["in cells 1 and 2 the two interfaces together are rich in the semiconductor's anions, as the search could choose among a face's endings and add atoms; a real contact with fewer to draw on could have another barrier", "at electron barriers under 0.17 eV the Fermi level is inside r²SCAN's own conduction band, whose electrons may hold the barrier up", "in 1 of its 2 cells the two crystals have mixed, so the interface isn't abrupt: the barrier there is that of the mixed layer found, and not of the contact's own crystal and face, and the interface energy includes the heat of that reaction, as far as this thin cell and short search let it go", "the search could add or remove atoms at the chemical potentials given, as if from a reservoir, and the interface energy includes what that gained; had the two crystals been their only source, with pure elements left over or the alloy's proportions shifted, the same cells would give 1.64 J/m², or less if those elements reacted in turn", "along (001) this ordered alloy is a stack of pure planes, and the search tried only three of each face's four endings, so which parent compound's layer meets the contact, and a surplus of up to a plane, may come from that limit or from only a slight preference", "the calculated gap is 0.2 to 0.4 eV narrower than the measured one"]}, "run_times": ["structure search with the learned potential PET-MAD, 5 runs (160 to 197 atoms): 577 to 1,738 s each on 16 vCPUs (AMD EPYC).", "r²SCAN relaxation in our DFT code (195 atoms): 249 s on 60 vCPUs (Intel Xeon).", "r²SCAN single point in our DFT code (195 atoms): 862 s on 60 vCPUs (Intel Xeon).", "r²SCAN relaxation in our DFT code (160 atoms): 595 s on 16 vCPUs (Intel Xeon).", "r²SCAN single point in our DFT code (160 atoms): 573 s on 60 vCPUs (Intel Xeon)."]}